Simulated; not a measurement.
{"molecule": "VCl3(NMe2)", "what": "The cross section and rate for the ionisation of trichloro(dimethylamido)vanadium by electrons, with its polarisability, in the gas", "formula": "C2H6Cl3NV", "ligands": {"NMe2": "dimethylamido"}, "about": "Each species is calculated as one molecule in vacuum, in its lowest form found. Molecules are chosen to fill series, and some have never been made.", "series": ["The ions of MCl3(NMe2), in the gas", "The ions of VCl3X, in the gas", "The ions of VCl₄₋ₙ(NMe2)ₙ, in the gas"], "method": {"structure": "The lowest form found of the neutral, a doublet, from starts that the learned potential OrbMol-v2 proposed. It was relaxed in ωB97X-D3(BJ), in PySCF.", "cross_section": "The binary-encounter-Bethe (BEB) model of Kim and Rudd (Phys. Rev. A 50, 3954), a formula with no fitted constant, on the binding and kinetic energies of Hartree–Fock orbitals from PySCF 2.15.1. Those are in def2-TZVP. The level with the largest share (35%) of the orbital that ωB97X-D3(BJ)'s ion lacks is moved to ωB97M-V's vertical ionisation energy, as is any that lies above that, and the others keep Hartree–Fock's energies, which are often too deep. The rates depend strongly on those levels, so they're rougher than the peak. It's the total over all the ions that a collision gives, but leaves out excitation followed by autoionisation. Orbitals of like energies are listed together. Atoms beyond Ne have that basis uncontracted, and SBKJC core potentials, after Huo and Kim (Chem. Phys. Lett. 319, 576). Ionisation from those cores is left out.", "on_G₀W₀'s_levels": "The same sum, on ωB97X-D3(BJ)'s orbitals in that basis, with their binding energies from PySCF's G₀W₀ (density-fitted, by analytic continuation), and with no level moved. Each estimates a band of the photoelectron spectrum, without spin–orbit coupling, though beyond about 20 eV a real band often breaks up into satellites. Levels that DFT puts deeper than 40 eV only keep DFT's energies, and are marked so. A level's make-up is Löwdin's, in the free atoms' orbitals. Each spin has levels of its own, which only roughly stand for the ion's multiplets.", "dipole_and_polarisability": "ωB97M-V without its VV10 term, in PySCF, with all electrons in x2c-TZVPPall and diffuse functions. The polarisability is the electronic part alone, from the dipole in small static fields."}, "checks_against_measurements": ["On 1 measured peak cross section of a transition metal's compound, BEB on Hartree–Fock's levels is off by 0.30 Å² (2.0%), but that is too few to judge. BEB on G₀W₀'s levels is off by 9.7%.", "The rates, and the cross sections away from the peak, aren't checked.", "On 23 measured first photoelectron bands of transition metals' compounds (mostly closed shells), G₀W₀ is off by a mean of 0.25 eV (2.6%) and at most 0.7 eV, which passes the limit of 5% that was set beforehand. Their deeper levels aren't checked.", "On 16 measured polarisabilities (of hydrides, halides, three metallocenes and OsO4), ωB97M-V is off by a mean of 0.31 Å³ (3.6%), which passes the limit of 6% that was set beforehand, as do its trends. It had no case like this one, so this counts as unchecked."], "doubts": ["Some of these results are doubtful; see the notes after them."], "vertical_ionisation_energy_eV": {"ωB97M-V": 8.83, "PBE0-D3(BJ)": 8.58, "r²SCAN-D4": 8.04, "B2GP-PLYP-D3(BJ)": 8.17, "CCSD(T)": 8.46}, "Hartree–Fock_orbitals_[binding_eV,kinetic_eV,electrons]": [[10.2, 48.6, 1], [11.4, 38.6, 1], [12.0, 24.1, 2], [12.1, 37.5, 1, "moved to the ionisation energy"], [12.5, 24.3, 1], [12.8, 26.4, 2], [13.0, 28.1, 1], [13.1, 23.6, 3], [13.5, 26.4, 2], [14.1, 33.8, 4], [14.5, 28.5, 2], [14.6, 43.0, 2], [15.3, 33.3, 2], [15.9, 27.7, 2], [16.9, 79.4, 1], [17.7, 35.3, 1], [17.8, 26.7, 1], [18.4, 28.5, 1], [18.6, 32.7, 1], [18.6, 39.3, 1], [18.8, 74.8, 1], [23.8, 42.1, 2], [27.2, 37.6, 2], [29.2, 15.9, 6], [33.8, 49.0, 2], [57.5, 74.9, 1], [59.8, 75.4, 3], [60.9, 75.4, 1], [62.2, 75.9, 1], [91.9, 41.5, 1], [93.8, 41.6, 1], [307.3, 435.9, 4], [425.0, 601.9, 2]], "BEB_cross_section_Å²": {"10 eV": 0.0951, "12 eV": 0.367, "15 eV": 1.99, "20 eV": 6.28, "30 eV": 12.5, "50 eV": 17.8, "70 eV": 19.0, "100 eV": 18.6, "200 eV": 14.9, "500 eV": 8.79, "1000 eV": 5.34}, "its_peak": {"eV": 76, "Å²": 19.0}, "BEB_rate_coefficient_for_Maxwellian_electrons_m³_per_s": {"kT = 2 eV": {"value": 3.3e-16, "with_the_methods'_highest_and_lowest_ionisation_energies": [3.3e-16, 4.1e-16]}, "kT = 3 eV": {"value": 3e-15, "with_the_methods'_highest_and_lowest_ionisation_energies": [3e-15, 3.3e-15]}, "kT = 5 eV": {"value": 2.2e-14, "with_the_methods'_highest_and_lowest_ionisation_energies": [2.2e-14, 2.3e-14]}, "kT = 10 eV": {"value": 1.2e-13, "with_the_methods'_highest_and_lowest_ionisation_energies": [1.2e-13, 1.3e-13]}}, "on_G₀W₀'s_levels": {"G₀W₀_levels_[binding_eV,kinetic_eV,electrons,make-up]": [[9.2, 90.6, 1, "51% Cl 3p, 43% V 3d"], [9.8, 50.5, 1, "36% N 2p, 35% Cl 3p"], [10.2, 42.2, 1, "45% N 2p, 32% Cl 3p"], [11.1, 24.4, 2, "100% Cl 3p"], [11.6, 25.8, 2, "93% Cl 3p"], [11.9, 27.9, 2, "77% Cl 3p"], [12.0, 25.3, 3, "86% Cl 3p"], [12.4, 27.7, 1, "82% Cl 3p"], [12.5, 35.3, 2, "76% Cl 3p"], [12.5, 53.2, 1, "42% Cl 3p, 31% V 3d"], [12.8, 39.6, 3, "75% Cl 3p"], [13.1, 37.1, 3, "53% Cl 3p"], [13.2, 49.0, 1, "37% Cl 3p, 24% V 3d"], [14.3, 33.0, 2, "53% C 2p, 33% H 1s"], [14.9, 28.3, 2, "59% C 2p, 37% H 1s"], [16.3, 38.0, 2, "43% C 2p, 30% N 2p"], [16.6, 28.2, 2, "48% C 2p, 22% H 1s"], [16.9, 33.1, 2, "44% C 2p, 25% N 2p"], [21.1, 43.2, 2, "31% H 1s, 24% C 2s"], [24.0, 38.8, 2, "47% C 2s, 29% H 1s"], [24.4, 16.2, 6, "91% Cl 3s"], [28.6, 49.6, 2, "45% N 2s, 24% C 2s"], [49.9, 73.7, 2, "98% V 3p", "DFT's"], [51.2, 74.4, 3, "99% V 3p", "DFT's"], [51.7, 74.4, 1, "98% V 3p", "DFT's"], [78.5, 40.9, 2, "97% V 3s", "DFT's"], [281.2, 435.5, 4, "99% C 1s", "DFT's"], [393.8, 601.4, 2, "100% N 1s", "DFT's"]], "BEB_cross_section_Å²": {"10 eV": 0.038, "12 eV": 0.481, "15 eV": 3.14, "20 eV": 8.17, "30 eV": 15.2, "50 eV": 20.8, "70 eV": 22.0, "100 eV": 21.3, "200 eV": 16.9, "500 eV": 9.92, "1000 eV": 6.01}, "its_peak": {"eV": 74, "Å²": 22.0}, "BEB_rate_coefficient_for_Maxwellian_electrons_m³_per_s": {"kT = 2 eV": 4.5e-16, "kT = 3 eV": 4.1e-15, "kT = 5 eV": 2.8e-14, "kT = 10 eV": 1.5e-13}, "agreement": "Its first level, at 9.21 eV, is 4% above ωB97M-V's vertical ionisation energy. Its peak is 15% above that on Hartree–Fock's levels, and its rate at kT = 3 eV is 37% above theirs."}, "in_ωB97M-V": {"dipole_moment_D": 4.54, "mean_polarisability_Å³": 17.8}, "atoms_in_ωB97X-D3(BJ)_Å": "V 0.000 0.000 0.000; Cl -1.910 -0.994 -0.084; Cl 0.187 1.417 -1.628; Cl 1.595 -1.458 0.151; C -0.902 1.155 2.508; N 0.105 0.972 1.477; C 1.349 1.696 1.692; H -1.167 2.223 2.590; H -1.804 0.580 2.266; H -0.508 0.816 3.481; H 2.052 1.510 0.867; H 1.822 1.364 2.632; H 1.153 2.780 1.744", "notes_on_the_results": {"doubts": ["ωB97M-V is 0.36 eV from CCSD(T) for the vertical ionisation energy, so the main value is unsure.", "CCSD(T) is unsure, since its triples move it by 0.64 eV for the vertical ionisation energy.", "In the reference determinant of CCSD(T), VCl3(NMe2) is a mixture of spins (⟨S²⟩ is 1.02, against 0.75 for a pure doublet), which makes CCSD(T) and B2GP-PLYP-D3(BJ) less sure.", "In ωB97M-V, VCl3(NMe2)⁺ at the neutral's structure is a mixture of spins (⟨S²⟩ is 0.16, against 0.00 for a pure singlet), and no energy is corrected for that."]}, "run_times": ["ωB97X-D3(BJ) relaxations of a neutral species, with its vibrations, and its single points in four functionals and with spin–orbit coupling, and its ions at that structure, its Hartree–Fock orbitals and its dipole in small fields, in PySCF (13 atoms): 1,386 s on 8 vCPUs (AMD EPYC).", "ωB97X-D3(BJ) single points of a neutral and its cation, with the neutral's Hartree–Fock orbitals and G0W0 levels, in PySCF (13 atoms): 345 s on 8 vCPUs (AMD EPYC)."]}